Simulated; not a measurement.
{"fragment": "WOCl4", "formula": "WOCl4", "face": "tetragonal WSi₂(112)", "about": "Part of a network of reactions for the thermal atomic layer deposition of WSi2 on itself. The slab was cut from the crystal at rev-vdW-DF2's lattice (a = 3.226, c = 7.858 Å), and is 8.4 Å thick, with its lowest 57% of atoms held and Si outermost. In rev-vdW-DF2 it had the lowest surface energy of 19 endings of 9 low-index faces that aren't polar, each in its smallest cell, at chemical potentials midway between those of the film's equilibria with its two neighbouring solids. In rev-vdW-DF2's tests of this slab with Cl, CO and an adatom, a finer k-mesh than the energies' moved an energy of adsorption by up to 0.005 eV (0.3%), a wider cell (where the site was the same) by 0.04 eV (2.4%), and more held layers by 0.09 eV (5.5%), where the percentages are of those energies' mean size. Its outer atoms shift off their symmetric places, in patterns that lie within 0.02 eV a cell of one another. The film is taken to be this form of the crystal, though it may grow in another, or be amorphous.", "method": "Plane-wave PAW DFT. rev-vdW-DF2 made the structures and vibrations, from starts that learned potentials proposed, and r²SCAN+rVV10, optB88-vdW and RPBE are single points on those structures. optB88-vdW is close kin to rev-vdW-DF2, so their agreement shows little, and RPBE has no dispersion, so it binds large fragments too weakly. A star marks what is adsorbed. Each fragment is alone in its cell on a clean face, where a film that grows is crowded and rough. Energies are electronic, with no zero-point energy unless they say so. The slab is W24Si60, with its lowest 48 atoms held, in a cell of 1.24 nm² by 25 Å, with a dipole correction. Its k-mesh is 2×2 shifted for structures and 3×3 for energies, which are extrapolated from a Gaussian smearing of 0.2 eV. Each energy had a search for lower electronic states. rev-vdW-DF2's also tested for a magnet, and the other methods have spin only where it found one. Free molecules and solids were relaxed in rev-vdW-DF2 too, in cells and meshes of their own, and each method has one cutoff for them and the slab. Atoms count as bonded within 1.22 times the sum of their covalent radii plus 0.1 Å, and hollows of different stacking aren't told apart. Wavenumbers are with the slab held still, so by the reduced mass the stretch of a bond to one of its atoms is too low, by up to about half where that atom is much the lighter.", "search": "The learned potential PET-MAD relaxed 112 starts, which were made by bringing the free molecule down onto the face, so a form that lies behind a barrier isn't among them. It then tried 96 changes to the lowest. Another learned potential relaxed 144 more starts. DFT relaxed 5 of the proposed structures.", "known_errors": ["Against 9 binding energies of H, O and small molecules on Ru, Rh and Ir, derived from measurements, the mean absolute error was 0.33 eV (29% of the mean size) in rev-vdW-DF2, 0.49 (43%) in r²SCAN+rVV10, 0.33 (29%) in optB88-vdW and 0.29 (25%) in RPBE. In rev-vdW-DF2, all of them were too strong. RPBE's error is mostly that of NH₃ and two alkanes, which it binds too weakly or not at all. In rev-vdW-DF2, 7 differences between them of over 0.2 eV (0.61 on average) were 25% off, and 100% had the right sign. So rev-vdW-DF2 missed our pass mark (0.2 eV and 25%, with differences under 50% off and 85% right in sign). Trends between faces are barely tested. No measured case had a halogen, a precursor or a large ligand, or was on Mo or a compound.", "In all 26 whole reactions that were checked against tabulated enthalpies (of metal halides, carbonyls and RuO₄), all four methods put the way from the gaseous precursor to the film too far uphill, by a mean 1.6 to 1.9 eV a molecule (47% to 57% of the mean size). Their spread doesn't show this error, and how it's shared among the steps is unknown.", "A random 75 early fragments were searched again, about three times as hard and from another seed. In rev-vdW-DF2 that found a state over 0.1 eV lower (3% of a mean formation energy) in 6 of them, by at most 0.8 eV. The larger ones among them had had about 50 to 65 starts on PET-MAD, where later ones have 112."], "first_starts_that_became_something_else_on_PET-MAD": {"WOCl* + 3 Cl*": 6, "WO* + 4 Cl*": 4}, "adsorption_energy_eV": {"reaction": "WOCl4(g) → WOCl4*", "rev-vdW-DF2": -2.32, "r²SCAN+rVV10": -2.55, "optB88-vdW": -2.41, "RPBE": -0.83, "range": "1.72 eV, 85% of their mean size (0.23 eV without RPBE)", "signs": "agree"}, "formation_energy_eV": {"reaction": "W(solid) + 4 HCl(g) + H2O(g) → WOCl4* + 3 H2(g)", "rev-vdW-DF2": -3.65, "r²SCAN+rVV10": -3.76, "optB88-vdW": -4.13, "RPBE": -2.05, "range": "2.08 eV, 61% of their mean size (0.48 eV without RPBE)", "signs": "agree"}, "desorption": {"about": "Whole, by detailed balance with an ideal gas, assuming that every collision sticks with no barrier, on 15 sites a nm². It may react sooner. The adsorbate's atoms vibrate harmonically on a rigid slab, with imaginary modes and those under 50 cm⁻¹ raised to that, which understates the entropy of what is loosely bound.", "°C": [200, 300, 400], "rev-vdW-DF2_zero_point_change_on_adsorbing_eV": 0.01, "free_energy_of_adsorption_at_10_Pa_eV": {"rev-vdW-DF2": [-0.95, -0.68, -0.41], "r²SCAN+rVV10": [-1.19, -0.91, -0.64], "optB88-vdW": [-1.04, -0.77, -0.5], "RPBE": [0.54, 0.82, 1.09]}, "log10_rate_constant_per_s": {"rev-vdW-DF2": [-6.5, -2.4, 0.5], "r²SCAN+rVV10": [-9.0, -4.4, -1.3], "optB88-vdW": [-7.5, -3.2, -0.2], "RPBE": [9.4, 10.8, 11.7], "range": [18.4, 15.2, 13.0], "range_without_RPBE": [2.5, 2.0, 1.8]}}, "in_rev-vdW-DF2": {"bonded": "W to 1 Si and 1 W; Cl to 1 Si; O to 1 Si", "bonds_to_the_slab_Å": {"W1–Si(s)": [2.53], "W1–W(s)": [3.4], "Cl2–Si(s)": [2.17], "O6–Si(s)": [1.75]}, "own_bonds_Å": {"W1–Cl2": 2.78, "W1–Cl3": 2.35, "W1–Cl4": 2.35, "W1–Cl5": 2.32, "W1–O6": 1.84}, "bader_charge_e": -1.52, "bader_charges_e": {"W1": 1.87, "Cl2": -0.67, "Cl3": -0.49, "Cl4": -0.54, "Cl5": -0.46, "O6": -1.23}, "work_function_eV": {"clean": 4.63, "with_it": 5.55}, "d_band_centre_of_the_bonded_atoms_when_clean_eV": -0.31, "largest_move_of_a_slab_atom_Å": 0.51, "wavenumbers_cm-1": "39 54 67 71 92 104 114 131 140 163 186 285 295 304 321 350 449 687", "poses_and_their_eV_above_it_on_the_structures_mesh": [["W to 1 Si and 1 W; Cl to 1 Si; O to 1 Si", 0.0], ["Cl to 1 Si (×2)", 0.62], ["Cl to 1 Si (×2)", 0.76]], "structure_Å": "W1 0.00 0.00 2.04; Cl2 1.34 2.43 2.17; Cl3 -0.60 -2.20 2.64; Cl4 -1.88 1.39 2.29; Cl5 0.41 0.22 4.31; O6 1.65 -0.44 1.36; W(s) 0.02 0.99 -1.21; Si(s) -1.34 -0.81 0.05; Si(s) 1.67 2.58 0.03; Si(s) 2.24 0.02 -0.22"}, "doubts": ["Some of these results are doubtful; see the notes after them."], "notes_on_the_results": {"doubts": ["In DFT 1 of its 5 starts didn't stay whole, and the lowest of those became WOCl2* + 2 Cl*, so this minimum may be a high and short-lived one, whose energy is no guide to how strongly the face binds it."]}, "run_times": ["a search for a fragment's poses with the learned potential PET-MAD (90 atoms): 871 s on 16 vCPUs (AMD EPYC).", "relaxations with a learned potential, and not DFT (90 atoms): 22 s on one shared H100.", "rev-vdW-DF2 relaxation of a slab, 6 runs (84 to 90 atoms): 26 to 1,143 s each on 16 vCPUs (AMD EPYC).", "rev-vdW-DF2 single point on a slab, with a search for lower electronic states, 3 runs (84 to 90 atoms): 16 to 314 s each on 16 vCPUs (AMD EPYC).", "r²SCAN+rVV10 single point on a slab, with a search for lower electronic states, 2 runs (84 to 90 atoms): 82 to 156 s each on 16 vCPUs (AMD EPYC).", "optB88-vdW single point on a slab, with a search for lower electronic states, 2 runs (84 to 90 atoms): 29 to 59 s each on 16 vCPUs (AMD EPYC).", "RPBE single point on a slab, with a search for lower electronic states, 2 runs (84 to 90 atoms): 19 to 47 s each on 16 vCPUs (AMD EPYC).", "rev-vdW-DF2 force constants of an adsorbate by finite differences in the DFT code (90 atoms): 434 s on 16 vCPUs (AMD EPYC)."]}